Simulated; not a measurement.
{"formula": "LaIrPdSn2", "space_group": "P2_1/m", "property": "Bader charges", "method": {"name": "r²SCAN, with Bader's analysis of the density", "program": "our DFT code", "known_error": "In our tests on over 100 crystals, our DFT code's and VASP's mean charges of an element differed by 0.01 e in the median, and by about 0.3 e at most, in perchlorates, where our DFT code's match a calculation with all the electrons."}, "notes": ["Sites are numbered by element in the order of the structure's list, and are given only where an element's atoms differ by 0.05 e or more.", "A Bader charge is not an oxidation state: in a salt it's usually smaller, and in an alloy it also counts how the atoms share the space.", "Our own script averages the atoms' charges, and gives any maximum of the density on a bond between two like atoms of a non-metal or metalloid to those atoms.", "Electrons between the atoms, as in an electride, count as an atom's unless the density has a maximum there.", "The values leave out spin–orbit coupling."], "values": {"mean_charges_e": {"La": 1.63, "Ir": -1.54, "Pd": -0.79, "Sn": 0.35}, "charges_of_unlike_sites_e": {"Sn1": 0.27, "Sn2": 0.43}, "mean_basin_volumes_Å3": {"La": 22.8, "Ir": 26.5, "Pd": 21.8, "Sn": 20.5}}, "structure": {"cell": {"a": 4.671, "b": 4.641, "c": 10.362, "beta": 92.09}, "sites": [["La", "2e", 0.2386, 0.25, 0.2525], ["Ir", "2e", 0.2645, 0.25, 0.6277], ["Pd", "2e", 0.7957, 0.25, 0.0017], ["Sn", "2e", 0.2832, 0.25, 0.8767], ["Sn", "2e", 0.7539, 0.25, 0.5007]], "relaxed_in": "r²SCAN", "starting_structure": "a calculated one from the Open Quantum Materials Database"}, "ground_state": {"method": "r²SCAN", "program": "our DFT code", "energy_above_hull_meV_per_atom": 0, "magnetic_order": "none"}, "run_times": {"this_property": ["Our DFT code, r²SCAN single point with Bader charges (10 atoms, 432 k-points): 21 s on 16 vCPUs (AMD EPYC)."]}}